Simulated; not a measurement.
{"formula": "SrNiAuP", "space_group": "P4/nmm", "property": "Mössbauer parameters", "of": {"nucleus": "197Au"}, "method": {"name": "r²SCAN", "program": "dft", "known_error": "Those of linear gold(I) were 11 to 38% too small, and those of square-planar gold(III) up to 1.9 mm/s off, most of all where the measured one is near zero."}, "notes": ["Spin–orbit coupling is left out, which can move the gradients at and beside Au. In our tests it moved some heavy elements' by next to nothing, and Bi's in Bi₂Se₃ by over half.", "The line was fitted to shifts from −1.47 to +2.45 mm/s, so one outside that range may be further off."], "structure": {"origin_choice": 2, "cell": {"a": 3.871, "c": 10.669}, "sites": [["Sr", "2c", 0.25, 0.25, 0.2514], ["Ni", "2a", 0.75, 0.25, 0], ["Au", "2b", 0.75, 0.25, 0.5], ["P", "2c", 0.25, 0.25, 0.892]], "relaxed_in": "r²SCAN", "starting_structure": "a calculated one from the Alexandria database"}, "values": {"sites": {"Au": {"isomer_shift_mm_per_s": null, "quadrupole_splitting_mm_per_s": 4.06, "Vzz_1e21_V_per_m2": 38.3, "asymmetry": 0, "Vzz_axis": "along c"}}}, "ground_state": {"method": "r²SCAN", "program": "dft", "energy_above_hull_meV_per_atom": 73, "magnetic_order": "none"}, "notes_on_the_results": {"notes": ["The parameters are for atoms at rest. Velocities are for the γ ray of 77.3 keV. The splitting has the sign of eQVzz, for the ground level's tabulated quadrupole moment Q of +547 mb (Stone, IAEA, INDC(NDS)-0833, 2021).", "At Au the isomer shift comes out as +4.06 mm/s.", "By Löwdin's projections in the DFT code, Au's d orbitals hold 9.70 electrons, and dxy + dx²−y² − (dxz + dyz)/2 − dz² is −0.01, with z along the axis of Vzz. These counts move charge from anions to cations, so they compare only between sites with like neighbours, and to about 0.03 electron. A positive imbalance makes Vzz more positive, but uneven p orbitals, which aren't counted, often outweigh it.", "The isomer shift is against a source in Pt, from the density at the nucleus by a straight line that is fitted to the measured shifts of 12 sites. It misses those by nearly a fifth of their range, so the shift isn't given as a value."]}, "run_times": {"this_property": ["r²SCAN single point with electric field gradients (8 atoms, 2,420 k-points): 48 s on 4 vCPUs (Intel Xeon).", "r²SCAN single point with electric field gradients on a coarser k-mesh as a check (8 atoms, 1,152 k-points): 95 s on 4 vCPUs (Intel Xeon).", "r²SCAN single point (8 atoms, 588 k-points): 17 s on 4 vCPUs (AMD EPYC).", "Together these used 11 vCPU-minutes."]}}